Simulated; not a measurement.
{"formula": "YPdGe2", "space_group": "Immm", "property": "plasma frequency and Fermi velocity", "method": {"name": "r²SCAN", "program": "The DFT code and BoltzTraP2 26.3.1", "known_error": "In our tests on 28 metals, its plasma frequencies missed the measured ones by 13% in the median and were mostly too high, most of all in the magnets Fe and FeSn, at 1.7 and 2.6 times the measured."}, "notes": ["BoltzTraP2 interpolated the bands from 123 irreducible k-points. The sums over the Fermi surface are at 300 K, without spin–orbit coupling. The plasma frequency is Drude's, unscreened. All electrons are taken to have one mean free path λ, which isn't calculated. Correlations that make electrons heavier are left out."], "caution": "The crystal's structure or ground state is in some doubt; see the notes after the results.", "structure": {"cell": {"a": 4.307, "b": 8.72, "c": 16.439}, "sites": [["Y", "4g", 0, 0.242, 0], ["Y", "4i", 0, 0, 0.2008], ["Pd", "8l", 0, 0.2488, 0.3521], ["Ge", "4i", 0, 0, 0.4264], ["Ge", "4j", 0.5, 0, 0.0737], ["Ge", "8l", 0, 0.35, 0.1988]], "relaxed_in": "r²SCAN", "starting_structure": "a calculated one from the Materials Project"}, "values": {"plasma_frequency_eV": 3.59, "rms_fermi_velocity_1e5_m_per_s": 5.37, "resistivity_times_mean_free_path_1e-16_ohm_m2": 22.3, "lowest_plasma_frequency_eV": 2.44, "highest_plasma_frequency_eV": 4.33, "resistivity_times_mean_free_path_along_best_axis_1e-16_ohm_m2": 15.9, "resistivity_times_mean_free_path_along_worst_axis_1e-16_ohm_m2": 39.5}, "ground_state": {"method": "r²SCAN", "program": "dft", "energy_above_hull_meV_per_atom": 6, "magnetic_order": "none"}, "notes_on_the_results": {"notes": ["The plasma frequency is 4.33 eV along a, 3.74 along c and 2.44 along b, with a root mean square of 3.59. On their own k-mesh, these sums have 0.33 states per eV and atom at the Fermi level.", "The resistivity times λ is 15.9 × 10⁻¹⁶ Ω m² along a, 21.6 along c and 39.5 along b, with a harmonic mean of 22.3.", "The remaining notes are on the crystal's structure and ground state.", "Learned potentials relaxed some other structures of this formula and put them higher, and DFT didn't calculate them, so one may still be lower."]}, "run_times": {"this_property": ["r²SCAN single point with band energies, 3 runs (16 atoms, 135 k-points): from 15 s (bands at 60 k-points) to 52 s (bands at 320 k-points) on 16 vCPUs (AMD EPYC), summing to 91 s.", "BoltzTraP2, band interpolation and Boltzmann transport, 2 runs (16 atoms, 6 bands): 5 s (60 irreducible k-points) and 5 s (123 irreducible k-points) on 4 vCPUs (AMD EPYC).", "Together these used 25 vCPU-minutes."]}}